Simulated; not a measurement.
{"material": "AuGa", "family": "compounds of solder joints and wire bonds", "design": {"compound": "AuGa", "pad": "Au", "solder": "Ga"}, "formula": "AuGa", "started_from": "a measured structure of the plain compound (Wyckoff, Crystal Structures, volume 1, 1963; Crystallography Open Database 9008926)", "space_group_of_that_start": "Pnma", "method": "r²SCAN, at 0 K, with the cell and atoms relaxed and without spin–orbit coupling", "check_against_measurements": {"summary": "For plain compounds the change of volume passed its check against diffraction, where differences between two missed by 1.6 percentage points (root mean square, 106 crystals), or 2.1 for those of Fe and Co (19). Differences in the heat missed calorimetry's by 11 kJ for each mole of atoms on 44 crystals, and by 9 on 8 of Fe and Co. Young's modulus was compared with measurements on 15, one of them calculated in another structure, while Fe₃Al, tried later, gave no value. The energy above rivals is unchecked.", "properties": {"change of volume": {"bar": "met", "least_change_taken_as_resolved": "2.2 percentage points"}, "heat of reaction": {"bar": "missed, with an error in a change of 11 kJ for each mole of atoms, against a bar of 8 and 27 for predicting no change", "least_change_taken_as_resolved": "11.1 kJ/mol of atoms"}, "Young's modulus": {"bar": "missed, with an error in a ratio of a factor of 1.33, against a bar of 1.22 and 1.58 for predicting no change", "least_change_taken_as_resolved": "34%"}}}, "warnings": "The compound is in the lowest of the ordered structures that were tried, which isn't always the one that is known, and it may form only when hot or under pressure. Most measured compounds of Cu, Ni, Fe and Co give out more heat than is calculated, so a positive heat needn't mean that one doesn't form. The rivals are the elements and a list of binary compounds, calculated in the same way, with no solid solutions or ternary compounds. Phonons aren't tested.", "volume_change_on_forming_from_the_solid_elements_percent": -3.5, "heat_of_formation_kJ_per_mole_of_atoms": -21.07, "energy_above_its_rivals_kJ_per_mole_of_atoms": -3.63, "rivals_lowest_mixture_by_shares_of_the_atoms": {"Au2Ga": 0.5, "AuGa2": 0.5}, "largest_move_of_an_atom_on_relaxing_angstrom": 0.15, "largest_strain_of_the_cells_shape_percent": 4.1, "passes_the_test_of_stability": true, "test_of_stability": "On relaxing, no atom moves by over 0.6 Å and the cell's shape strains by at most 12%. The crystal also lies at most 5 kJ for each mole of atoms above its rivals, or, if the compound without additives already lies above its own rivals, at most 5 kJ more than that.", "volume_cubic_angstrom_per_atom": 17.721, "density_g_per_cm3": 12.495, "structure_before_relaxing": {"cell_angstrom": [[6.267, 0.0, 0.0], [0.0, 3.421, 0.0], [0.0, 0.0, 6.397]], "symbols": ["Au", "Au", "Au", "Au", "Ga", "Ga", "Ga", "Ga"], "fractional_positions": [[0.01, 0.25, 0.184], [0.99, 0.75, 0.816], [0.49, 0.75, 0.684], [0.51, 0.25, 0.316], [0.195, 0.25, 0.59], [0.805, 0.75, 0.41], [0.305, 0.75, 0.09], [0.695, 0.25, 0.91]]}, "structure_after_relaxing": {"cell_angstrom": [[6.1822, -0.0, 0.0], [-0.0, 3.6023, 0.0], [0.0, 0.0, 6.3659]], "symbols": ["Au", "Au", "Au", "Au", "Ga", "Ga", "Ga", "Ga"], "fractional_positions": [[0.00477, 0.25, 0.18823], [0.99523, 0.75, 0.81177], [0.49523, 0.75, 0.68823], [0.50477, 0.25, 0.31177], [0.17891, 0.25, 0.57305], [0.82109, 0.75, 0.42695], [0.32109, 0.75, 0.07305], [0.67891, 0.25, 0.92695]]}, "hill_moduli_GPa": {"young": 80.9, "bulk": 102.2, "shear": 29.6}, "elastic_constants_in_the_relaxed_structures_axes_GPa": [[132.2, 94.2, 82.9, 0.0, -0.0, -0.0], [94.2, 103.3, 94.2, 0.0, -0.0, -0.0], [82.9, 94.2, 158.0, 0.0, -0.0, -0.0], [0.0, 0.0, 0.0, 58.0, -0.0, -0.0], [-0.0, -0.0, -0.0, -0.0, 39.2, -0.0], [-0.0, -0.0, -0.0, -0.0, -0.0, 40.7]], "elasticity": "Voigt order xx, yy, zz, yz, xz, xy, with engineering shears, from stresses under strains of about 1% with the atoms relaxed. The moduli are Hill's means for random grains.", "run_times": ["r²SCAN relaxation of the cell, 2 runs (8 atoms): 58 to 296 s each on 16 vCPUs (AMD EPYC, Intel Xeon).", "r²SCAN relaxation in a strained cell, 9 runs (8 atoms): 103 to 414 s each on 16 vCPUs (AMD EPYC, Intel Xeon).", "r²SCAN bands in the DFT code (8 atoms): 24 s on 16 vCPUs (AMD EPYC)."]}